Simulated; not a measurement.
{"material": "amorphous SiO₂/largely crystalline HfO₂ with an oxide layer of 75% Sr and 25% Te", "family": "dipole layers between amorphous silica and largely crystalline hafnia", "design": {"dopant": "Te", "codopant": "Sr", "share": 75}, "added_cations_1e14_per_cm2": {"Sr": 5.44, "Te": 1.81}, "method": "Learned potentials made this structure. NEP89 quenched the two films, and PET-MAD relaxed them, and then, with every mass set to 25 u, melted the middle of the stack at 5000 K, held it at 3200 K for 4.5 ps, cooled it to 1400 K in 9 ps and then to 100 K, and relaxed it. r²SCAN at 500 eV (PAW, Γ point, dipole correction) then relaxed it for up to 12 steps, towards 0.12 eV/Å. Atoms tagged 0 stayed where the potentials put them, and those tagged 2 moved as one body. The undoped stacks' and crystalline oxides' values were calculated beforehand in the DFT code, with the same PAW files. A threshold shift is the vacuum step of a blank, which is the same stack with a layer of HfO₂, less this stack's.", "check_against_measurements": "This method missed its check: for six elements, differences between mean shifts were 0.32 V off, where 0.25 was allowed and predicting no change gives 0.44. That supports a large change's direction, and not its size. The other quantities are unchecked. Measured with Sr alone, in other stacks: the most negative of five caps of unknown dose (Kirsch et al., Applied Physics Letters, 2008), whose shifts were 0.25 to 0.6 V in size (Sivasubramani et al., VLSI Symposium 2007). No measured shift was compared for Te.", "limits": "There is no silicon channel, gate metal or fixed charge, and the layer was put at the interface by hand. The potentials have no explicit long-range electrostatics. PET-MAD's energies favour large dipoles more than r²SCAN's do, so it probably exaggerates differences between layers. The slab's free faces can set its gap. The melt's height is fixed by an assumed volume for each oxide, which the added thickness mostly repeats.", "note": "This is one small glass. Its step scatters from glass to glass by 0.6 to 1.2 V, depending on the layer, so only the mean of many is a prediction. A state's shares are as the DFT code divides it among the atoms, and another division would give other shares.", "zero_of_the_shifts": "The blank only adds HfO₂ to HfO₂, which should shift nothing, yet its vacuum step lies 0.26 ± 0.05 V from that of the stack with no layer, for an unknown cause. So the zero of these shifts is unsure by about that much, and those from the blank were mostly more negative than the measured ones.", "threshold_shift_of_all_cells_V": {"mean": -1.175, "standard_error": 0.09, "cells": 128, "mean_from_the_stack_with_no_layer": -0.911}, "r2SCAN": {"vacuum_step_hafnia_less_silica_eV": 0.798, "slab_gap_eV": 3.268, "highest_filled_state_shares": {"O": 0.94, "Si": 0.0, "Hf": 0.05, "Te": 0.0, "Sr": 0.0}, "lowest_empty_state_shares": {"O": 0.7, "Si": 0.23, "Hf": 0.0, "Te": 0.01, "Sr": 0.07}, "threshold_shift_V": -2.342, "largest_force_left_eV_per_angstrom": 0.064, "dopants": {"Sr": {"effective_coordination_number": 5.02, "oxygen_bond_angstrom": 2.524, "share_of_its_oxygens_on_Si": 0.52, "share_of_its_oxygens_on_Hf": 0.45}, "Te": {"effective_coordination_number": 3.08, "oxygen_bond_angstrom": 1.89, "share_of_its_oxygens_on_Si": 0.17, "share_of_its_oxygens_on_Hf": 0.5}}, "Si_O_Si_bridges": 43, "oxygens_on_one_Si": 10, "O_O_bonds": 0}, "structure_from_the_learned_potentials": {"cell_angstrom": [10.5, 10.5, 29.0], "elements": "O Si Si Si O O O Si O O O O O O O Si O O Si Si O O Si O O Si O O Si O Si O Si O Si O O O Si O O O O O Si Si O O O Si O O O O Si O O Si O O O O O Si O Si O Si Si Si O O O O O Hf O Hf O O Hf Hf Hf Hf Hf O O O Hf O O O O Hf O Hf O O O O O O O O O O O O O Hf O Hf Hf O Hf Hf O O O O Hf Hf O O O Hf O O Hf O Hf Hf Hf O O O Hf O O O O Hf O O O O Te Sr O Sr O Sr O O O O Sr O Te Sr O Sr", "tags": "111010100110101011000100100011101000011111101111011010101000010100111010111121111111212121222221221212221222122122211111211122211122221122122121111111111111111111", "positions_angstrom": [[2.483, 9.513, 14.41], [6.298, 10.006, 9.979], [0.855, 7.232, 9.257], [6.634, 8.382, 7.276], [0.736, 1.966, 16.525], [3.826, 2.789, 8.591], [6.014, 9.099, 11.295], [9.465, 2.589, 8.044], [0.504, 2.255, 7.58], [7.882, 9.838, 13.158], [0.53, 7.018, 10.889], [0.215, 10.23, 7.538], [4.215, 5.186, 10.161], [9.564, 5.928, 5.857], [9.041, 1.414, 12.181], [0.152, 10.073, 5.902], [10.29, 5.944, 13.4], [5.748, 2.911, 10.312], [8.408, 1.641, 5.607], [4.251, 2.934, 7.052], [5.741, 6.997, 7.278], [5.448, 9.193, 13.938], [5.97, 5.375, 7.199], [7.142, 5.053, 6.135], [8.778, 6.018, 11.296], [5.689, 0.572, 5.869], [8.088, 7.968, 6.733], [10.138, 7.206, 8.167], [1.023, 9.899, 10.447], [8.722, 5.905, 15.735], [5.656, 4.571, 10.077], [8.391, 1.663, 7.242], [4.453, 1.967, 9.917], [6.766, 9.087, 8.718], [2.854, 0.858, 5.915], [1.548, 0.157, 5.243], [4.211, 0.313, 5.199], [1.369, 0.845, 9.743], [10.341, 5.769, 11.752], [0.0, 9.952, 13.439], [3.292, 2.16, 10.964], [1.891, 9.58, 11.763], [4.994, 0.448, 9.652], [4.683, 4.481, 6.752], [1.614, 10.183, 13.307], [6.562, 8.871, 12.896], [6.99, 7.281, 12.841], [9.374, 2.159, 9.615], [3.076, 2.492, 5.99], [9.85, 2.323, 15.804], [0.493, 4.404, 11.336], [6.43, 4.784, 8.635], [3.58, 6.306, 13.143], [9.149, 4.119, 7.648], [7.538, 5.88, 12.295], [2.651, 0.53, 7.525], [4.909, 5.117, 15.422], [9.586, 7.378, 6.634], [9.504, 0.503, 5.209], [8.792, 3.213, 5.208], [6.974, 1.133, 5.019], [7.466, 0.564, 10.33], [6.045, 9.573, 6.364], [9.004, 0.924, 10.619], [5.433, 1.809, 6.906], [8.686, 4.574, 6.154], [9.902, 10.074, 10.57], [9.155, 0.3, 13.452], [9.334, 5.169, 14.495], [1.196, 0.878, 8.159], [9.897, 3.668, 14.854], [10.424, 8.464, 5.736], [1.133, 2.729, 20.034], [4.948, 2.46, 16.607], [1.468, 0.013, 19.895], [8.43, 6.784, 18.674], [10.125, 1.349, 22.166], [3.164, 4.245, 19.838], [4.902, 7.991, 20.362], [8.376, 7.978, 20.339], [4.89, 1.576, 18.581], [10.206, 4.338, 19.931], [10.157, 9.4, 19.813], [6.588, 9.42, 19.83], [6.625, 5.128, 23.555], [1.484, 5.288, 19.965], [4.876, 9.08, 23.919], [4.748, 2.743, 20.284], [4.876, 7.712, 22.449], [1.461, 8.767, 9.39], [3.121, 3.877, 21.969], [6.625, 6.596, 22.16], [10.128, 3.877, 21.972], [10.124, 5.126, 23.558], [3.123, 1.348, 22.164], [8.227, 1.468, 18.684], [4.872, 3.83, 23.919], [1.378, 9.076, 23.921], [6.685, 5.56, 18.282], [10.124, 6.596, 22.164], [6.56, 0.361, 18.215], [1.377, 3.83, 23.932], [1.374, 1.019, 23.981], [8.375, 1.023, 23.98], [3.201, 0.381, 18.017], [8.371, 6.274, 23.978], [6.632, 3.875, 21.972], [4.876, 1.021, 23.973], [6.617, 2.876, 18.545], [4.876, 2.462, 22.448], [6.632, 9.125, 21.966], [1.44, 1.42, 18.42], [1.374, 7.711, 22.446], [1.374, 6.273, 23.979], [8.376, 7.713, 22.447], [3.533, 3.885, 16.453], [8.55, 2.8, 20.219], [9.875, 8.17, 18.259], [3.646, 5.318, 18.053], [1.384, 8.086, 20.285], [10.125, 10.373, 23.552], [3.115, 9.314, 19.763], [4.825, 0.008, 20.008], [8.373, 5.379, 20.255], [3.127, 6.597, 22.164], [6.627, 10.376, 23.551], [10.127, 9.126, 21.965], [8.299, 10.481, 20.118], [6.686, 4.269, 19.945], [6.639, 8.028, 18.355], [1.374, 2.464, 22.455], [8.377, 2.466, 22.453], [3.124, 10.373, 23.551], [8.38, 3.831, 23.93], [10.052, 0.573, 18.442], [2.757, 2.866, 14.958], [3.124, 5.125, 23.556], [6.629, 1.347, 22.161], [9.092, 1.214, 14.77], [4.877, 6.273, 23.981], [8.378, 9.08, 23.922], [4.984, 6.793, 18.733], [3.124, 9.125, 21.964], [4.918, 5.338, 20.216], [6.457, 5.007, 11.443], [2.356, 5.687, 15.693], [3.793, 6.67, 14.935], [7.015, 4.173, 16.388], [2.046, 6.279, 8.909], [4.247, 0.277, 15.353], [7.929, 4.806, 13.497], [1.365, 6.757, 17.877], [1.784, 1.304, 13.087], [3.466, 8.057, 18.211], [2.974, 2.924, 18.246], [4.689, 1.983, 13.344], [6.818, 2.676, 12.586], [9.866, 5.335, 18.255], [3.0, 2.791, 13.058], [3.404, 7.307, 11.04], [8.713, 2.494, 16.942], [2.0, 4.063, 9.651]]}, "structure_after_r2SCAN": {"cell_angstrom": [10.5, 10.5, 29.0], "elements": "O Si Si Si O O O Si O O O O O O O Si O O Si Si O O Si O O Si O O Si O Si O Si O Si O O O Si O O O O O Si Si O O O Si O O O O Si O O Si O O O O O Si O Si O Si Si Si O O O O O Hf O Hf O O Hf Hf Hf Hf Hf O O O Hf O O O O Hf O Hf O O O O O O O O O O O O O Hf O Hf Hf O Hf Hf O O O O Hf Hf O O O Hf O O Hf O Hf Hf Hf O O O Hf O O O O Hf O O O O Te Sr O Sr O Sr O O O O Sr O Te Sr O Sr", "tags": "111010100110101011000100100011101000011111101111011010101000010100111010111121111111212121222221221212221222122122211111211122211122221122122121111111111111111111", "positions_angstrom": [[2.417, 9.681, 14.481], [6.29, 10.058, 9.939], [0.82, 7.3, 9.286], [6.634, 8.382, 7.276], [0.424, 2.31, 16.455], [3.826, 2.789, 8.591], [5.941, 9.213, 11.275], [9.465, 2.589, 8.044], [0.504, 2.255, 7.58], [7.844, 9.894, 13.1], [0.36, 7.188, 10.86], [0.215, 10.23, 7.538], [4.173, 5.196, 10.073], [9.564, 5.928, 5.857], [8.958, 1.502, 12.166], [0.152, 10.073, 5.902], [10.154, 6.079, 13.273], [5.737, 2.936, 10.34], [8.408, 1.641, 5.607], [4.251, 2.934, 7.052], [5.741, 6.997, 7.278], [5.376, 9.518, 13.928], [5.97, 5.375, 7.199], [7.142, 5.053, 6.135], [8.548, 6.323, 11.264], [5.689, 0.572, 5.869], [8.088, 7.968, 6.733], [10.138, 7.206, 8.167], [1.004, 9.959, 10.487], [8.634, 6.179, 15.59], [5.615, 4.58, 10.058], [8.391, 1.663, 7.242], [4.448, 1.979, 9.922], [6.766, 9.087, 8.718], [2.854, 0.858, 5.915], [1.548, 0.157, 5.243], [4.211, 0.313, 5.199], [1.364, 0.881, 9.739], [10.113, 5.942, 11.64], [-0.066, 10.123, 13.51], [3.311, 2.113, 10.986], [1.836, 9.706, 11.831], [4.999, 0.482, 9.556], [4.683, 4.481, 6.752], [1.55, 10.338, 13.363], [6.444, 9.042, 12.9], [6.71, 7.415, 12.876], [9.375, 2.192, 9.61], [3.076, 2.492, 5.99], [9.537, 2.582, 15.714], [0.141, 4.563, 11.102], [6.43, 4.784, 8.635], [3.338, 6.642, 13.029], [9.149, 4.119, 7.648], [7.335, 6.069, 12.269], [2.651, 0.53, 7.525], [4.603, 5.526, 15.315], [9.586, 7.378, 6.634], [9.504, 0.503, 5.209], [8.792, 3.213, 5.208], [6.974, 1.133, 5.019], [7.467, 0.599, 10.251], [6.045, 9.573, 6.364], [8.974, 0.981, 10.623], [5.433, 1.809, 6.906], [8.686, 4.574, 6.154], [9.888, 10.143, 10.592], [9.056, 0.412, 13.458], [9.188, 5.366, 14.384], [1.196, 0.878, 8.159], [9.673, 3.836, 14.67], [10.424, 8.464, 5.736], [0.759, 3.34, 19.977], [4.548, 2.92, 16.544], [1.097, 0.607, 19.874], [8.027, 7.38, 18.656], [9.731, 1.975, 22.091], [2.778, 4.839, 19.76], [4.505, 8.59, 20.267], [7.981, 8.608, 20.27], [4.507, 2.149, 18.55], [9.816, 4.946, 19.877], [9.773, 9.984, 19.75], [6.191, 10.007, 19.764], [6.231, 5.754, 23.479], [1.108, 5.891, 19.829], [4.482, 9.706, 23.844], [4.377, 3.365, 20.2], [4.482, 8.338, 22.374], [1.47, 8.828, 9.426], [2.726, 4.503, 21.894], [6.23, 7.222, 22.085], [9.734, 4.503, 21.897], [9.73, 5.752, 23.482], [2.729, 1.974, 22.088], [7.837, 2.029, 18.611], [4.478, 4.457, 23.844], [0.983, 9.702, 23.845], [6.32, 6.136, 18.192], [9.73, 7.222, 22.089], [6.153, 0.918, 18.115], [0.983, 4.456, 23.856], [0.98, 1.645, 23.906], [7.98, 1.649, 23.905], [2.833, 0.916, 17.996], [7.977, 6.9, 23.903], [6.238, 4.501, 21.896], [4.482, 1.647, 23.898], [6.248, 3.447, 18.453], [4.481, 3.088, 22.373], [6.238, 9.751, 21.89], [1.076, 1.973, 18.406], [0.98, 8.337, 22.371], [0.98, 6.899, 23.903], [7.981, 8.339, 22.371], [3.191, 4.367, 16.38], [8.176, 3.415, 20.103], [9.479, 8.743, 18.191], [3.319, 5.846, 17.932], [0.994, 8.682, 20.183], [9.731, 10.999, 23.477], [2.732, 9.885, 19.689], [4.449, 0.612, 19.966], [7.97, 5.995, 20.22], [2.732, 7.223, 22.089], [6.233, 11.003, 23.475], [9.733, 9.752, 21.89], [7.88, 11.094, 20.046], [6.3, 4.854, 19.864], [6.25, 8.611, 18.271], [0.98, 3.09, 22.38], [7.983, 3.092, 22.378], [2.73, 10.999, 23.475], [7.986, 4.457, 23.855], [9.676, 1.152, 18.426], [2.378, 3.412, 14.831], [2.73, 5.752, 23.48], [6.234, 1.974, 22.086], [8.856, 1.376, 14.727], [4.482, 6.899, 23.906], [7.984, 9.706, 23.847], [4.598, 7.366, 18.648], [2.73, 9.751, 21.888], [4.531, 5.944, 20.135], [6.329, 5.11, 11.424], [2.049, 6.196, 15.567], [3.524, 7.078, 14.805], [6.739, 4.73, 16.328], [2.017, 6.328, 9.012], [4.175, 0.432, 15.562], [7.754, 5.006, 13.448], [0.954, 7.309, 17.739], [1.726, 1.457, 13.165], [3.093, 8.624, 18.105], [2.584, 3.482, 18.174], [4.543, 2.244, 13.533], [6.743, 2.802, 12.75], [9.429, 5.904, 18.189], [2.879, 2.977, 13.085], [3.478, 7.411, 10.869], [8.321, 2.87, 16.742], [1.968, 4.076, 9.788]]}, "run_times": ["melt and quench of 2 cells with the learned potential PET-MAD, 64 runs (162 atoms): 2,706 to 5,179 s each on 4 vCPUs (AMD EPYC, Intel Xeon).", "r²SCAN relaxation, 128 runs (162 atoms): 121 to 1,333 s each on 16 vCPUs (AMD EPYC, Intel Xeon).", "HSE06 single point, 4 runs (162 atoms): 609 to 1,243 s each on 16 vCPUs (AMD EPYC, Intel Xeon)."]}